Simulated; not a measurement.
{"formula": "SrHfO3", "space_group": "P4mm", "property": "relaxed structure and formation energy", "method": {"name": "r²SCAN", "program": "dft", "known_error": "On oxides and halides in our tests, it missed measured formation enthalpies by 0.07 eV per atom and volumes by 1% on average. Its competing phases and elements may have used any of our builds. Put on one zero, their energies agreed within 0.13 meV per atom in nine of ten, but about one magnetic run in fifty ended in another state."}, "notes": ["A learned potential took the relaxation's first steps, and DFT finished it. No distortion of lower symmetry was looked for, except any that an order of spins or orbitals brings, so the crystal may be unstable against one.", "The values with spin–orbit coupling rest on a further run, with no atom moved. All the others leave it out.", "The hull is built from a list of measured and predicted phases of these elements, in the same method. Most of those were relaxed by a learned potential and then loosely by DFT, which in a few left the potential's cell as it was.", "In our tests the cohesive energies of 22 transition metals missed by 0.4 eV per atom on average, and a compound carries its elements' errors in proportion.", "A label such as O1 counts that element's sites, in the structure's order.", "The formation energy is relative to fcc Sr (ferromagnetic in r²SCAN, unlike the real metal; the moments lower that metal by about 8 meV per Sr atom), hcp Hf and O₂ molecules.", "The gap in r²SCAN is typically 20 to 30% too narrow, by our tests."], "values": {"formation_energy_eV_per_atom": -3.613, "energy_above_hull_meV_per_atom": 39, "cohesive_energy_eV_per_atom": 6.95, "band_gap_eV": 4.37, "gap_is_direct": false, "least_direct_gap_eV": 4.59, "density_g_per_cm3": 7.47, "volume_Å3_per_atom": 13.97, "magnetic_order": "none", "formation_energy_with_spin_orbit_eV_per_atom": -3.612, "band_gap_with_spin_orbit_eV": 4.29, "least_direct_gap_with_spin_orbit_eV": 4.42, "dimensions_of_bonding": 3, "is_polar": true, "nearest_neighbours_Å": {"Hf–O": 2.04, "Sr–O": 2.85}, "neighbours": {"Sr": "12 O (4 at 2.85, 4 at 2.91 and 4 at 2.98 Å) [SrO₁₂ cuboctahedron]", "Hf": "6 O (1 at 2.04, 4 at 2.06 and 1 at 2.08 Å) [HfO₆ octahedron]", "O1": "2 Hf at 2.04 and 2.08 Å (180° apart) and 4 Sr at 2.91 Å", "O2": "2 Hf at 2.06 Å (178° apart) and 4 Sr (2 at 2.85 and 2 at 2.98 Å)"}, "shortest_distances_of_other_pairs_Å": {"Sr–Hf": 3.54}, "lowest_mixture_of_other_formulas": [{"formula": "Sr4Hf3O10", "space_group": "Cmce", "share_of_atoms": 0.773, "formation_energy_eV_per_atom": -3.562, "structure_is_from": "the Materials Project"}, {"formula": "Sr2Hf7O16", "space_group": "R-3", "share_of_atoms": 0.227, "formation_energy_eV_per_atom": -3.738, "structure_is_from": "the Materials Project"}], "energy_above_that_mixture_meV_per_atom": -11}, "measured": ["Measured on SrHfO3 (cubic perovskite, Pm-3m): band gap 6.1 eV.", "Measured on SrHfO3 (Pnma): band gap 6.1 eV (film, spectroscopic ellipsometry).", "Measured on SrHfO3 (perovskite): density 7.74 g/cm³ (from unit-cell volume).", "Measured on SrHfO3 (monoclinic): formation enthalpy -1783.6 kJ/mol (298 K).", "Measured on SrHfO3 (Pnma): formation enthalpy -1784 kJ/mol (298 K, Kubaschewski's thermochemical tables)."], "structure": {"cell": {"a": 4.118, "c": 4.12}, "sites": [["Sr", "1a", 0, 0, 0], ["Hf", "1b", 0.5, 0.5, 0.4885], ["O", "1b", 0.5, 0.5, 0.9847], ["O", "2c", 0.5, 0, 0.4786]], "relaxed_in": "r²SCAN", "before_relaxation": {"source": "a calculated one from the Materials Project", "space_group": "P4mm", "cell": {"a": 4.138, "c": 4.147}, "sites": [["Sr", "1a", 0, 0, 0], ["Hf", "1b", 0.5, 0.5, 0.478], ["O", "1b", 0.5, 0.5, 0.9711], ["O", "2c", 0.5, 0, 0.4604]]}}, "notes_on_the_results": {"notes": ["Through its 12 O, Sr shares faces with 6 Sr and 8 Hf, and corners with 12 Sr. Through its 6 O, Hf shares faces with 8 Sr, and corners with 6 Hf (Hf–O–Hf 178 to 180°).", "The crystal lies 39 meV per atom above another structure of this formula, one from the Materials Project in space group Pnma. That structure has a formation energy of −3.652 eV per atom and 13.6 Å³ per atom, and is listed with 20 atoms in its primitive cell. On its own mesh of k-points, that structure's gap is 4.8 eV in r²SCAN. The Materials Project or the COD lists a sample in that space group.", "No moments survive from a start with parallel spins.", "The band gap is indirect, from A to Γ. The least direct gap lies at Γ."]}, "run_times": {"relaxation_and_ground_state": ["The learned potential PET-MAD, first guess at the structure, which DFT may not use (5 atoms): 11 s on 4 vCPUs (AMD EPYC).", "r²SCAN single point, 2 runs (5 atoms): 7 s (128 k-points, spin-polarised) and 7 s (5×5×5 k-mesh) on 4 vCPUs (AMD EPYC).", "r²SCAN relaxation, 3 runs (5 atoms): from 7 s (128 k-points, 2 steps) to 12 s (588 k-points, 2 steps) on 4 vCPUs (AMD EPYC), summing to 28 s.", "r²SCAN single point with band energies, 2 runs (5 atoms, 128 k-points): 5 s (bands at 6 k-points) and 11 s (bands at 99 k-points) on 4 vCPUs (AMD EPYC).", "r²SCAN+SOC single point with band energies (5 atoms, 5×5×5 k-mesh, bands at 12 k-points): 11 s on 4 vCPUs (AMD EPYC).", "Together these used 5.3 vCPU-minutes."]}}